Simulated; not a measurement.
{"formula": "NbRhIn", "space_group": "P6_3/mmc", "property": "electric field gradients and quadrupole couplings", "method": {"name": "r²SCAN", "program": "our DFT code", "known_error": "In our tests on 74 crystals, 83 quadrupole couplings of various elements lay typically 10% from the measured ones, and within 25% four times in five, though small ones can be far off."}, "notes": ["The gradients are for atoms at rest. Vzz is the tensor's principal value of largest size. A coupling is the size of eQVzz/h, for the isotope's tabulated quadrupole moment Q (Stone, IAEA, INDC(NDS)-0833, 2021).", "Spin–orbit coupling is left out, which can move the gradients at and beside In. In our tests it moved some heavy elements' by next to nothing, and Bi's in Bi₂Se₃ by over half."], "caution": "Some of these results are doubtful; see the notes after them.", "values": {"sites": {"Nb": {"Vzz_1e21_V_per_m2": null}, "Rh": {"Vzz_1e21_V_per_m2": 2.09, "asymmetry": 0.0}, "In": {"Vzz_1e21_V_per_m2": 3.85, "asymmetry": 0.0, "Vzz_axis": "along c (towards a neighbouring Rh)", "isotope": "115In", "quadrupole_coupling_size_MHz": 71.8, "highest_NQR_line_MHz": 12.0}}}, "structure": {"cell": {"a": 4.661, "c": 5.423}, "sites": [["Nb", "2a", 0, 0, 0], ["Rh", "2c", "1/3", "2/3", 0.25], ["In", "2d", "1/3", "2/3", 0.75]], "relaxed_in": "r²SCAN", "starting_structure": "a calculated one from the Alexandria database"}, "ground_state": {"method": "r²SCAN", "program": "our DFT code", "energy_above_hull_meV_per_atom": 24, "magnetic_order": "none"}, "repeats": [{"of": "a calculation of field gradients", "report": ["Where the record gives no value, any figure that this repeat has for it isn't a value either.", "Electric field gradients at In, by VASP in r²SCAN, for the crystal at rest. Vzz is the tensor's principal value of largest size, in 10²¹ V/m², and η its asymmetry. C_Q is the size of eQVzz/h, for ¹¹⁵In, which has spin 9/2 and Q = +772 mb. Every atom is held where it was in our DFT code's calculation of the field gradients.", "In: Vzz = +3.78 along c (towards a neighbouring Rh) and η = 0, so ¹¹⁵In has C_Q = 70.5 MHz and its highest NQR line at 11.8 MHz.", "Vzz at other sites: Nb +0.11, Rh +2.72. Vzz at Nb is unsure, since it changes much with the k-points.", "Spin–orbit coupling is left out, which can move the gradients at and beside In.", "In our tests in r²SCAN, gradients of over 10²¹ V/m² differed between the two codes by 2.5% in the median, and by 14% or more at one site in ten.", "The number of sites follows from the structure, which the repeat holds, so it isn't checked."]}], "notes_on_the_results": {"notes": ["In 10²¹ V/m², Vzz comes out as −0.68 (asymmetry 0.00) at Nb. That isn't given as a value, since it changes much with the k-points.", "By Löwdin's projections, In's p orbital along the axis of Vzz holds 0.75 electrons, and the two across it 0.80 each on average. These counts move charge from anions to cations, so they compare only between sites with like neighbours, and to about 0.03 electron. In our tests an imbalance of under 0.2 electron followed the gradient poorly.", "At Rh, a coarser mesh of k-points may change the gradient by up to a quarter, or by 0.04 × 10²¹ V/m² where it is small."]}, "run_times": {"this_property": ["Our DFT code, r²SCAN single point with electric field gradients, 2 runs (6 atoms): 14 s (2,352 k-points) and 26 s (4,500 k-points) on 4 vCPUs (AMD EPYC).", "Our DFT code, r²SCAN single point (6 atoms, 1,089 k-points): 10 s on 4 vCPUs (AMD EPYC).", "Together these used 3.3 vCPU-minutes."]}}